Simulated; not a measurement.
{"formula": "CsSbS2", "space_group": "P2_1/c", "property": "Seebeck coefficient against doping and temperature", "of": {"carriers": "holes"}, "method": {"name": "Boltzmann equation at a constant relaxation time, on r²SCAN's bands with spin–orbit coupling and without rVV10", "program": "The DFT code and BoltzTraP2 26.3.1", "known_error": "In our only tests with gaps over 1 eV in r²SCAN, on three oxides and TiCoSb, whose gaps reach 2.2 eV, it fell short of all 14 measured coefficients, typically by a third. Our checks add no k-points between the lines that a note describes, so a value can occasionally be off by several times what they show, above all where many bands cross near an edge, as in a supercell."}, "notes": ["Each mass is that of one parabolic band with as many holes and the same conductivity or Seebeck coefficient.", "The values without an axis are for grains of all orientations side by side. In so low a symmetry the axes are the conductivity's principal ones, which are found anew at each doping and temperature.", "While one sign of carrier conducts, the coefficient depends on how the relaxation time changes with energy, and not on its length. The second set of values has scattering in proportion to the density of states, which in doped crystals missed measurements by more, nearly always falling short, and sometimes had the wrong sign.", "Doping only moves the Fermi level in the static crystal's bands, which is crude at 10²¹ per cm³. Phonon drag and polarons are left out, and whether the crystal can be so doped or so heated isn't calculated.", "The remaining notes are on the crystal's structure and ground state.", "The gap in r²SCAN+rVV10 is typically 20 to 30% too narrow, by our tests."], "caution": "Some of these results are doubtful; see the notes after them.", "values": {"net_doping_per_cm3": [1e+18, 1e+19, 1e+20, 1e+21], "seebeck_coefficient_microvolt_per_K": {"300 K": [708, 510, 315, 133], "600 K": [770, 571, 373, 174], "900 K": [793, 595, 396, 195]}, "seebeck_coefficient_with_scattering_by_density_of_states_microvolt_per_K": {"300 K": [610, 413, 226, 100], "600 K": [737, 539, 344, 166], "900 K": [789, 591, 394, 203]}, "seebeck_coefficient_by_axis_microvolt_per_K": {"best conducting": {"300 K": [705, 507, 313, 136], "600 K": [774, 575, 377, 180], "900 K": [798, 600, 401, 201]}, "second": {"300 K": [722, 524, 328, 139], "600 K": [773, 574, 376, 174], "900 K": [792, 594, 395, 193]}, "third": {"300 K": [678, 480, 285, 101], "600 K": [742, 543, 345, 148], "900 K": [770, 571, 373, 173]}}, "conductivity_over_relaxation_time_1e18_per_ohm_m_s": {"300 K": [0.013, 0.13, 1.3, 11], "600 K": [0.01, 0.099, 0.98, 9.0], "900 K": [0.0081, 0.081, 0.8, 7.4]}, "conductivity_over_relaxation_time_by_axis_1e18_per_ohm_m_s": {"best conducting": {"300 K": [0.019, 0.19, 1.9, 16], "600 K": [0.014, 0.14, 1.4, 13], "900 K": [0.012, 0.12, 1.2, 11]}, "second": {"300 K": [0.015, 0.15, 1.5, 14], "600 K": [0.012, 0.12, 1.2, 11], "900 K": [0.01, 0.099, 0.99, 9.2]}, "third": {"300 K": [0.0056, 0.056, 0.53, 3.8], "600 K": [0.0033, 0.032, 0.32, 2.6], "900 K": [0.0023, 0.023, 0.23, 2.0]}}, "fermi_level_below_the_valence_band_top_eV": {"300 K": [-0.14, -0.08, -0.02, 0.06], "600 K": [-0.35, -0.23, -0.11, 0.02], "900 K": [-0.57, -0.39, -0.21, -0.02]}, "conductivity_mass_in_electron_masses": {"300 K": [2.1, 2.1, 2.2, 2.5], "600 K": [2.8, 2.8, 2.9, 3.1], "900 K": [3.5, 3.5, 3.5, 3.8]}, "seebeck_mass_in_electron_masses": {"300 K": [5.3, 5.3, 5.3, 5.2], "600 K": [4.2, 4.2, 4.2, 3.8], "900 K": [3.4, 3.4, 3.4, 3.1]}, "highest_power_factor_over_relaxation_time_1e10_W_per_m_K2_s": {"300 K": 21, "600 K": 28, "900 K": 28}, "doping_at_that_power_factor_per_cm3": {"300 K": 6e+20, "600 K": 8e+20, "900 K": 1e+21}, "seebeck_coefficient_at_that_power_factor_microvolt_per_K": {"300 K": 169, "600 K": 191, "900 K": 195}, "gap_of_these_bands_eV": 2.15}, "structure": {"cell": {"a": 7.539, "b": 9.802, "c": 7.121, "beta": 102.32}, "sites": [["Cs", "4e", 0.1564, 0.0688, 0.2896], ["Sb", "4e", 0.4059, 0.6675, 0.3617], ["S", "4e", 0.1849, 0.7452, 0.547], ["S", "4e", 0.3174, 0.0655, 0.8019]], "relaxed_in": "r²SCAN+rVV10", "starting_structure": "a measured one from the Crystallography Open Database"}, "ground_state": {"method": "r²SCAN+rVV10", "program": "dft", "energy_above_hull_meV_per_atom": 0, "magnetic_order": "none"}, "notes_on_the_results": {"notes": ["The bands have a gap of 2.15 eV, against a gap of 2.18 eV without spin–orbit coupling.", "Within 0.3 eV of their top, the valence bands have maxima at a point near k = (0.02, 0, 0.38) (2 valleys), at the zone-boundary point k = (0.5, 0.5, 0) (one valley, 0.06 eV lower), at a point near k = (0.29, 0, −0.38) (2 valleys, 0.15 eV lower), at a point near k = (0.29, 0, 0.4) (2 valleys, 0.20 eV lower) and further off at other points. Here k is in the reciprocal axes of the conventional cell. Valleys with a barrier of under 15 meV between them count as one. Where two bands cross, the interpolation can make the crossing look like a valley.", "The sums count the calculated bands' states within 1.2 eV of the band edges, with BoltzTraP2's limit on the Fermi function's argument (fd._FD_XMAX) set to 60. For the second set, our script finds the mean squared velocity at each energy in bins of 0.005 meV, on up to eight randomly shifted k-meshes.", "BoltzTraP2 interpolated the bands from 601 k-points that symmetry leaves distinct, and misses further points near the edges by about 1 meV. The crystal's lattice planes lie up to 9.8 Å apart, so each k-point near a band edge was put on a line of 12 across the zone, at right angles to those planes. As a check, the sums were repeated with lines of half as many, and with a Fourier series that is smoother from one line to the next, each time with other random shifts. That changes the given tables of Seebeck coefficients and conductivities by 5% or less, with a coefficient's size taken as at least 86 μV/K and at most 500.", "The highest power factor is sought among the dopings of 10¹⁷ to 10²¹ per cm³ that give the coefficient the carriers' own sign, and leave the Fermi level within 0.5 eV of the gap. At 900 K it is still rising at one of those limits."]}, "run_times": {"this_property": ["r²SCAN single point (16 atoms, 20 k-points): 7 s on 4 vCPUs (AMD EPYC).", "r²SCAN single point (16 atoms, 90 k-points): 12 s on 16 vCPUs (Intel Xeon).", "r²SCAN single point with band energies, 2 runs (16 atoms, 20 k-points): 7 s (bands at 61 k-points) and 12 s (bands at 66 k-points) on 16 vCPUs.", "r²SCAN single point with band energies (16 atoms, 20 k-points, bands at 15 k-points): 11 s on 4 vCPUs (AMD EPYC).", "r²SCAN+SOC single point with band energies, 3 runs (16 atoms, 20 k-points): from 32 s (bands at 32 k-points) to 2.4 min (bands at 191 k-points) on 16 vCPUs (AMD EPYC), summing to 4.2 min.", "r²SCAN+SOC single point with band energies, 2 runs (16 atoms, 20 k-points): 4.1 min (bands at 157 k-points) and 4.1 min (bands at 158 k-points) on 16 vCPUs (Intel Xeon).", "BoltzTraP2, band interpolation and Boltzmann transport, 3 runs (16 atoms, 17 bands): from 12 s to 20 s (both of those: 601 irreducible k-points) on 4 vCPUs (AMD EPYC), summing to 49 s.", "BoltzTraP2, band interpolation and search for valleys (16 atoms, 17 bands, 292 irreducible k-points): 3 s on 4 vCPUs (AMD EPYC).", "Together these used 3.5 vCPU-hours."]}}